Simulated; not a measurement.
{"formula": "V2Al5Ge5", "space_group": "Cmcm", "property": "surface energy and work function", "of": {"face": "(0 0 1)", "termination": "Al, with Ge at 0.11 Å beneath it as cut"}, "method": {"name": "r²SCAN on a slab", "program": "dft", "known_error": "In our r²SCAN tests, work functions were 0.2 eV too low on average and up to 0.7 (37 faces of 16 crystals), and five elements' mean surface energies within 21% of measurement; compounds' are untested."}, "notes": ["The surface stress is rough: in our test on one face of a metal, it went from 0.8 to 1.9 N/m with the mesh and the thickness.", "The slab is bare and stoichiometric. A learned potential (PET-OMat) chose its cut and starting positions, from which r²SCAN relaxed it. A reconstruction may have been missed, and no other thickness was tried."], "structure": {"cell": {"a": 5.374, "b": 12.844, "c": 11.378}, "sites": [["V", "8g", 0.2457, 0.1087, 0.25], ["Al", "4c", 0, 0.2884, 0.25], ["Al", "8f", 0, 0.0431, 0.6279], ["Al", "8f", 0, 0.3343, 0.5475], ["Ge", "4c", 0, 0.7782, 0.25], ["Ge", "8f", 0, 0.1566, 0.0569], ["Ge", "8f", 0, 0.4661, 0.1335]], "relaxed_in": "r²SCAN", "starting_structure": "a measured one from the Crystallography Open Database", "slab": {"atoms": 24, "thickness_A": 11.4, "surface_cell": {"a": 5.37, "b": 6.96, "gamma": 67.3}}}, "values": {"surface_energy_J_per_m2": 1.09, "work_function_eV": 4.72, "tensile_surface_stress_averaged_over_directions_N_per_m": 2.1, "outer_atoms_move_out_from_slab_middle_A": {"Al": -0.11}}, "ground_state": {"method": "r²SCAN", "program": "dft", "energy_above_hull_meV_per_atom": 60, "magnetic_order": "none"}, "notes_on_the_results": {"notes": ["The cut breaks 17.4 Al–Ge (2.56 to 2.67 Å) bonds per nm², besides 2.9 Al–Al (3.11 Å) contacts, for the two new faces together.", "Another cut of this face gives 1.0 J/m², as the mean of its two sides."]}, "run_times": {"this_property": ["The learned potential PET-OMat, first guess at the structure, which DFT may not use (24 atoms): 9 s on 4 vCPUs (Intel Xeon).", "The learned potential PET-OMat, screening and relaxations of candidate slabs, 4 runs: from 60 s (at most 112 atoms, 1 face) to 7.6 min (at most 112 atoms, 13 faces) on 16 vCPUs (AMD EPYC), summing to 13 min.", "r²SCAN relaxation in a fixed cell (24 atoms, 49 k-points, cell with vacuum, 7 steps): 28 s on 16 vCPUs (AMD EPYC).", "r²SCAN single point, 9 runs: from 14 s (24 atoms, 121 k-points, cell with vacuum) to 3.0 min (48 atoms, 360 k-points) on 16 vCPUs, summing to 11 min.", "r²SCAN relaxation in a fixed cell, 4 runs (cell with vacuum): from 18 s (24 atoms, 49 k-points, 9 steps) to 2.7 min (96 atoms, 12 k-points, 8 steps) on 16 vCPUs (AMD EPYC), summing to 5.0 min.", "Together these used 7.9 vCPU-hours.", "These runs were for 5 cuts of its faces together."]}}